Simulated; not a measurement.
{"formula": "MoRu3", "space_group": "P-6m2", "property": "vacancy", "of": {"defect": "Mo vacancy", "charge": 0}, "method": {"name": "r²SCAN supercell, relaxed in a fixed cell", "program": "dft", "known_error": "In 25 pure metals the vacancy's energy was 0.3 eV from the measured one on average and up to 1.1 eV off; no alloy or metallic compound was checked, and of magnetic compounds only two oxides, whose O vacancies were 0.3 and 0.9 eV too high."}, "notes": ["It is in a supercell of 48 atoms that repeats every 9.5 Å."], "caution": "Some of these results are doubtful; see the notes after them.", "values": {"formation_energy_with_its_atom_put_in_its_element_eV": 2.05, "the_same_with_no_atom_moved_eV": 2.42, "element_as": "bcc Mo (space group Im-3m)", "change_of_net_moment_muB": 0.0}, "structure": {"cell": {"a": 2.729, "c": 8.698}, "sites": [["Mo", "1a", 0, 0, 0], ["Ru", "1b", 0, 0, 0.5], ["Ru", "2h", "1/3", "2/3", 0.2559]], "relaxed_in": "r²SCAN", "starting_structure": "an ordered model of a disordered alloy, made by putting other elements into a structure from the Materials Project or the Crystallography Open Database and relaxing it with the learned potential PET-OMat"}, "ground_state": {"method": "r²SCAN", "program": "dft", "energy_above_hull_meV_per_atom": 108, "magnetic_order": "none"}, "notes_on_the_results": {"notes": ["Relaxing moves the nearest atoms: 6 Ru by under 0.01 Å on average; 6 Mo by 0.09 Å inwards on average.", "The final run's finer k-points lowered the vacancy's energy by 0.10 eV, which is included. A learned potential (PET-OMat) gave DFT its first guess, and found no other low minimum by pushing the atoms around this vacancy.", "The crystal lies above a mixture that has elemental Mo, so Mo's chemical potential in it may be above the element's, which would raise the energy by as much.", "The remaining notes are on the crystal's structure and ground state.", "The crystal lies 108 meV per atom above another structure of this formula, one from the Materials Project in space group P6_3/mmc."]}, "run_times": {"this_property": ["The learned potential PET-OMat, relaxations of a supercell with a vacancy (47 atoms, 1 defect position): 22 s on 16 vCPUs (AMD EPYC).", "r²SCAN relaxation in a fixed cell, 2 runs (25 k-points): 28 s (48 atoms, 4 steps) and 38 s (47 atoms, 6 steps) on 16 vCPUs (AMD EPYC).", "r²SCAN single point, 3 runs (47 atoms): from 40 s (25 k-points, spin-polarised) to 2.0 min (6×6×6 k-mesh) on 16 vCPUs (AMD EPYC), summing to 3.3 min.", "r²SCAN single point, 3 runs: from 5 s (4 atoms, 300 k-points) to 55 s (47 atoms, 25 k-points) on 4 vCPUs (AMD EPYC), summing to 72 s.", "Together these used 81 vCPU-minutes.", "Its runs, timed or not, include those on the perfect crystal, but not any shared ones behind its element's energy."]}}